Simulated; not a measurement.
{"formula": "YMg30VO32", "space_group": "P4/mmm", "property": "Bader charges", "method": {"name": "r²SCAN+U (U = 1 eV on V), with Bader's analysis of the density", "program": "our DFT code", "known_error": "In our tests on over 100 crystals, our DFT code's and VASP's mean charges of an element differed by 0.01 e in the median, and by about 0.3 e at most, in perchlorates, where our DFT code's match a calculation with all the electrons."}, "notes": ["Sites are numbered by element in the order of the structure's list, and are given only where an element's atoms differ by 0.05 e or more.", "A Bader charge is not an oxidation state: in a salt it's usually smaller, and in an alloy it also counts how the atoms share the space.", "Our own script averages the atoms' charges, and gives any maximum of the density on a bond between two like atoms of a non-metal or metalloid to those atoms.", "Electrons between the atoms, as in an electride, count as an atom's unless the density has a maximum there.", "The remaining notes are on the crystal's structure and ground state.", "r²SCAN+U can choose the wrong magnetic order, or give one to a crystal that really has none."], "caution": "The crystal's structure or ground state is in some doubt; see the notes after the results.", "values": {"mean_charges_e": {"Y": 2.12, "Mg": 1.74, "V": 1.43, "O": -1.74}, "charges_of_unlike_sites_e": {"O1": -1.69, "O2": -1.71, "O3": -1.76, "O4": -1.69, "O5": -1.76, "O6": -1.71, "O7": -1.76, "O8": -1.76}, "mean_basin_volumes_Å3": {"Y": 11.1, "Mg": 4.6, "V": 9.6, "O": 14.4}}, "structure": {"cell": {"a": 8.52, "c": 8.52}, "sites": [["Y", "1a", 0, 0, 0], ["Mg", "1b", 0, 0, 0.5], ["Mg", "1d", 0.5, 0.5, 0.5], ["Mg", "2e", 0, 0.5, 0.5], ["Mg", "2f", 0, 0.5, 0], ["Mg", "4j", 0.2562, 0.2562, 0], ["Mg", "4k", 0.2512, 0.2512, 0.5], ["Mg", "8s", 0.2566, 0, 0.2566], ["Mg", "8t", 0.2507, 0.5, 0.2516], ["V", "1c", 0.5, 0.5, 0], ["O", "2g", 0, 0, 0.2593], ["O", "2h", 0.5, 0.5, 0.2543], ["O", "4i", 0, 0.5, 0.2518], ["O", "4l", 0.259, 0, 0], ["O", "4m", 0.2512, 0, 0.5], ["O", "4n", 0.2468, 0.5, 0], ["O", "4o", 0.2498, 0.5, 0.5], ["O", "8r", 0.2498, 0.2498, 0.2495]], "relaxed_in": "r²SCAN+U (U = 1 eV on V)", "starting_structure": "a calculated one from the Materials Project"}, "ground_state": {"method": "r²SCAN+U", "program": "our DFT code", "energy_above_hull_meV_per_atom": 75, "magnetic_order": "ferromagnetic", "kind_of_order_is_decided_in_this_method": false}, "notes_on_the_results": {"notes": ["The remaining notes are on the crystal's structure and ground state.", "The lowest calculated mixture of competing phases rests on the fitted energy of V, with which that metal's compounds are usually off by 0.1 eV for each of its atoms, and seldom by over 0.3. Alloys and other metal-rich compounds of V are left out in r²SCAN+U, and one of them might lower the mixture.", "The magnetic order is undecided, since the lowest states are too close to rank with confidence. The spins lie 8.5 Å or more apart and hardly couple, so they would be paramagnetic at all but the lowest temperatures.", "The ground state's Fermi level lies about 1.1 eV above a gap of about 2.4 eV, with 1 electron between them for every 64 atoms.", "The crystal comes out as a metal with its U, which suits insulators: a U favours moments, and an order of charges or orbitals that would open a gap can be missed."]}, "run_times": {"this_property": ["Our DFT code, r²SCAN+U single point with Bader charges (64 atoms, 250 k-points, spin-polarised): 4.8 min on 16 vCPUs (Intel Xeon)."]}}